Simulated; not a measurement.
{"formula": "LaV3O9", "space_group": "P2_1/m", "property": "doping limits", "method": {"name": "r²SCAN supercells of the charged native defects, at one k-point, corrected for their size, and set against HSE06's band edges", "program": "VASP 6.6.1, with our DFT code for the band edges and the permittivity, and pydefect 0.10.1 for the correction", "known_error": "Where two crystals' limits differed by 0.75 eV or more, the one with the lower value had reached the higher measured carrier density in 26 of 26 p-type pairs, mostly against three oxides, and 36 of 47 n-type ones, and in wide gaps the limits can be too hopeful by 0.7 eV or more."}, "notes": ["The limits are from vacancies of La, V and O; the vacancy of a whole VO₄ ion; interstitial La, V and O; the antisites O on La, O on V, La on O, V on O, V on La and La on V. Of the sites of O, only three were calculated. Net charges are in brackets, with any spin. With its electrons paired, each is taken at its usual charges, or, if it has none, at growing charges of both signs, up to one that is too great for it, and beyond 4 only as far as its ions' full charges lead. Unpaired electrons are tried where one of those states has a level for them. A listed state needn't be the defect's stable one anywhere in the gap, and at a high charge may include carriers that the host traps beside it. No molecular ion was calculated as an interstitial. The supercell has 78 atoms, and its images lie 9.5 Å apart. There, at one mean-value k-point, away from Γ, VASP relaxed 127 defect structures with PBEsol, and then, with r²SCAN, each defect's best at each charge that it held. A relaxation stops, often at its first step in the second functional, once it is predicted to gain under 4 meV more in the first or 8 meV in the second, and that gain is counted. One that runs out of steps may have up to 50 meV left. The size correction (after Kumagai and Oba) uses a static permittivity of 10 to 20 by axis.", "A limit is the Fermi level at which the first of these native defects costs nothing, and says nothing of whether a dopant dissolves or is shallow.", "The remaining notes are on the crystal's structure and ground state.", "In our tests on thirteen oxides of pentavalent V, the gap in r²SCAN was from 13% narrower than the measured one to 30% wider, and more often wider."], "caution": "Some of these results are doubtful; see the notes after them.", "values": {"host_band_gap_eV": 4.2, "p_type_limit_above_valence_band_eV": null, "n_type_limit_below_conduction_band_eV": 0.41, "growth_for_these_limits": "the best for each doping", "are_only_lower_bounds": true}, "structure": {"cell": {"a": 4.974, "b": 9.489, "c": 7.44, "beta": 100.25}, "sites": [["La", "2e", 0.0784, 0.25, 0.0009], ["V", "2e", 0.7358, 0.25, 0.3487], ["V", "4f", 0.4441, 0.5725, 0.3011], ["O", "2e", 0.0654, 0.25, 0.3532], ["O", "2e", 0.6141, 0.25, 0.125], ["O", "2e", 0.7165, 0.25, 0.723], ["O", "4f", 0.2227, 0.0089, 0.1442], ["O", "4f", 0.2817, 0.1096, 0.7815], ["O", "4f", 0.3883, 0.5926, 0.5598]], "relaxed_in": "r²SCAN", "starting_structure": "a calculated one from the Materials Project"}, "ground_state": {"method": "r²SCAN", "program": "our DFT code", "energy_above_hull_meV_per_atom": 14, "magnetic_order": "none"}, "notes_on_the_results": {"notes": ["Aligned by the mean electrostatic potential, HSE06's valence-band top lies 0.69 eV below r²SCAN's, and its conduction-band bottom 0.62 eV above r²SCAN's, whose gap is 2.89 eV with the supercell's settings. HSE06 can make a gap this wide too narrow, and both limits too hopeful. In our tests the limits were up to 0.7 eV too hopeful in main-group oxides and nitrides, and the gaps fell shortest in salts, while those of titanates and a tantalate were about right. The chemical potentials are bounded by the crystal's competing phases, calculated in our DFT code with r²SCAN at 0 K, and by O₂ at 1000 K and 1 bar, with free energies from CODATA and the NIST-JANAF tables. Any lower form of its own formula is ignored. These energies put the crystal 14 meV per atom above its competing phases of other formulas, which is within the functional's error, so it is taken as level with them, which narrows the chemical potentials' range or fixes them.", "p-type limit: not settled, since the whole cell rearranged around one form of V on O (7+), which might pin first. The structures that did settle put it at 1.51 eV or more, counted from the valence-band top into the gap. With the Fermi level at that value, the O vacancy (2+) costs nothing. This is with chemical potentials, counted from the elements at 0 K, of −9.41 eV for La, −5.91 eV for V and −1.10 eV for O, in equilibrium with O₂ gas at 1000 K and 1 bar, solid LaVO₄ from the Materials Project and solid V₂O₅ from our own calculations.", "In that growth, with the Fermi level at the valence-band top, the formation energies, in the order in which the donors would pin it, are −3.03 eV for the O vacancy (2+), −7.41 eV for La on O (5+), −5.80 eV for interstitial V (4+, spin 1/2), −5.63 eV for La on O (4+, spin 1/2), −6.51 eV for interstitial V (5+), −7.31 eV for V on O (6+, spin 1/2), −8.16 eV for V on O (7+), −3.46 eV for interstitial La (3+), −5.31 eV for V on O (5+, spin 1), −4.16 eV for V on O (4+, spin 1/2), −1.97 eV for V on La (2+), −2.91 eV for the VO₄ vacancy (3+), −2.11 eV for V on O (3+, spin 1), −1.72 eV for La on O (3+, spin 1), −0.54 eV for the O vacancy (+, spin 1/2), −0.78 eV for interstitial La (2+, spin 1/2), −0.39 eV for the VO₄ vacancy (2+, spin 1/2), −0.18 eV for V on La (+, spin 1/2), 1.05 eV for V on O (2+, spin 1/2), 1.05 eV for La on O (2+, spin 1/2), 3.98 eV for La on O (+, spin 1), 4.83 eV for V on O (+, spin 1) and 6.69 eV for O on La (+, spin 1). Around the O vacancy (2+), one O atom nearby moves 2.5 Å, into the empty site (so that the vacancy is then on that atom's site), and then has 1 V at 1.63 Å.", "n-type limit: 0.41 eV, counted from the conduction-band bottom into the gap. With the Fermi level there, the La vacancy (3−) costs nothing. This is with chemical potentials, counted from the elements at 0 K, of −8.99 eV for La, −5.22 eV for V and −1.38 eV for O, in equilibrium with solid LaVO₄ from the Materials Project, solid V₂O₅ from our own calculations and solid V₆O₁₃ from the Materials Project.", "In that growth, with the Fermi level at the conduction-band bottom, the formation energies, in the order in which the acceptors would pin it, are −1.22 eV for the La vacancy (3−), −0.40 eV for the V vacancy (5−), −0.03 eV for interstitial O (2−), 0.92 eV for the V vacancy (4−, spin 1/2), 1.06 eV for O on La (3−), 1.07 eV for La on V (2−), 3.21 eV for O on V (3−), 2.18 eV for the La vacancy (2−, spin 1/2), 1.25 eV for interstitial O (−, spin 1/2), 2.64 eV for O on La (2−, spin 1/2), 3.71 eV for O on V (2−, spin 1/2), 3.47 eV for La on V (−, spin 1/2), 4.87 eV for O on La (−), 5.70 eV for O on V (−) and 8.11 eV for V on O (−). For O on La (5−) there is only a rough estimate from PBEsol, by which it would pin the Fermi level later. Around the La vacancy (3−), its 10 nearest O (at first 2.46 to 2.98 Å away) move about 0.15 Å outwards.", "O on La (3+), O on La (2+) and O on V (+) are left out, since each doesn't hold that charge here, and takes electrons from the valence band or from distant atoms. O on V (5−), O on V (4−), La on O (−), V on O (3−) and V on O (2−) are left out, since each doesn't hold that charge here, and gives electrons to the conduction band or to distant atoms. O on La (4−) is left out, since it gave no energy, so a limit may in truth lie deeper in the gap. Whether a defect holds a charge was tested only in PBEsol or r²SCAN, so a state that is left out might be held with the Fermi level between r²SCAN's band edge and HSE06's. The n-type limit lies beyond r²SCAN's own band edge, so such a state could pin the Fermi level sooner. A hole or an electron in a wide orbital that is made of a band's own states is taken to move with that band's edge from r²SCAN to HSE06. The formation energies above include that change, which is 0.69 eV for the La vacancy (2−, spin 1/2).", "A self-trapped electron in the perfect crystal, which isn't counted here, costs nothing with the Fermi level 0.50 eV below the conduction-band bottom, so by this method it pins the Fermi level there first."]}, "run_times": {"this_property": ["Our DFT code, r²SCAN single point (26 atoms, 24 k-points): 10 s on 4 vCPUs (AMD EPYC).", "Our DFT code, HSE06 single point with band energies (26 atoms, 24 k-points, bands at 3 k-points): 2.2 min on 16 vCPUs (AMD EPYC).", "Our DFT code, r²SCAN single point with band energies (26 atoms, 63 k-points, bands at 4 k-points): 9 s on 16 vCPUs (AMD EPYC).", "Our DFT code, r²SCAN DFPT Γ-point phonons, permittivity and Born charges with their ground state (26 atoms, 48 k-points, further k-points of its own for the field's response): 98 s on 16 vCPUs (AMD EPYC).", "pydefect, finite-size charge corrections, 176 runs: 1 to 4 s each on 4 vCPUs (AMD EPYC), summing to 7.9 min.", "Its runs, timed or not, include those on the perfect crystal, and any on an element, but not those behind its hull of competing phases."]}}